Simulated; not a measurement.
{"formula": "BaZnCl4", "space_group": "Pbcn", "property": "Bader charges", "method": {"name": "r²SCAN+rVV10, with Bader's analysis of the density", "program": "our DFT code", "known_error": "In our tests on over 100 crystals, our DFT code's and VASP's mean charges of an element differed by 0.01 e in the median, and by about 0.3 e at most, in perchlorates, where our DFT code's match a calculation with all the electrons."}, "notes": ["A Bader charge is not an oxidation state: in a salt it's usually smaller, and in an alloy it also counts how the atoms share the space.", "Our own script averages the atoms' charges, and gives any maximum of the density on a bond between two like atoms of a non-metal or metalloid to those atoms.", "The remaining notes are on the crystal's structure and ground state.", "The gap of a halide in r²SCAN+rVV10 is typically 25 to 35% too narrow, by our tests."], "values": {"mean_charges_e": {"Ba": 1.64, "Zn": 1.19, "Cl": -0.71}, "mean_basin_volumes_Å3": {"Ba": 26.5, "Zn": 11.8, "Cl": 31.8}}, "structure": {"cell": {"a": 6.487, "b": 15.28, "c": 6.755}, "sites": [["Ba", "4c", 0, 0.1291, 0.25], ["Zn", "4c", 0, 0.3897, 0.25], ["Cl", "8d", 0.1425, 0.299, 0.0189], ["Cl", "8d", 0.2458, 0.037, 0.9071]], "relaxed_in": "r²SCAN+rVV10", "starting_structure": "a measured one from the Crystallography Open Database"}, "ground_state": {"method": "r²SCAN+rVV10", "program": "our DFT code", "energy_above_hull_meV_per_atom": 0, "magnetic_order": "none"}, "run_times": {"this_property": ["Our DFT code, r²SCAN+rVV10 single point with Bader charges (24 atoms, 60 k-points): 18 s on 16 vCPUs (AMD EPYC)."]}}